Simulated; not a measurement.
{"title": "Dissociative adsorption, on bare TiN(100): N₂H₄ dissociates at a bond to H", "sort": "dissociative adsorption", "process": "Steps of this sort occur in chemical vapour and atomic layer deposition. These molecules and this surface are one of many combinations that were calculated for comparison, and need not be a working process.", "equation": "N₂H₄ → NHNH₂* + H*", "notation": "A star marks what is bound to the surface.", "surface": "bare TiN(100)", "molecules": ["N₂H₄, hydrazine"], "series": [{"series": "on several surfaces: N₂H₄ dissociates at a bond to H", "what_changes": "the surface", "here": "bare TiN(100)"}, {"series": "on bare TiN(100): HY dissociates at a bond to H", "what_changes": "the molecule HY", "here": "N₂H₄"}], "method": {"slab": "The slab was cut from the bulk crystal, with 4 atomic layers. The lowest 2 are held at the bulk's places. The cell has r²SCAN+rVV10's own lattice constants. For this record DFT relaxed all but the 52 held atoms of the slab's 104 (Ti₅₂N₅₂), in a periodic cell of 10.77 by 10.77 Å at 90° (1.16 nm²) that is 22.5 Å high.", "dft": "Plane-wave PAW DFT in our DFT code, with a cutoff of 510 eV (around which the plane waves fade out), a 3×3 mesh of k-points centred on Γ, Gaussian smearing of 0.2 eV and a dipole correction. Each gas is one molecule in a box, at the same cutoff. Structures were converged on r²SCAN+rVV10's own forces, to 0.03 eV/Å unless a doubt says otherwise, by our optimiser, in which a learned potential only chooses the next point. Each energy is then a single point with a search for lower electronic states, magnetic ones included. The values in rev-vdW-DF2 and RPBE are such single points on r²SCAN+rVV10's structures, and not those methods' own minima or saddles. RPBE has no dispersion term, so can put a state that dispersion binds, as it does a large adsorbed molecule, far too high. The values on a finer k-mesh are single points on the same structures. VASP 6.6.1 repeated r²SCAN+rVV10's single points, with its own PAW datasets and a cutoff of 600 eV.", "search": "Paths were searched with the potential PET-MAD (PET-MAD-S 1.6, learned from r²SCAN without spin), with D3(BJ) added. From 3 choices of reacting atoms it relaxed 198 poses with the bonds half made, tried to climb from 30 of them to saddles, and drove the bonds from 20 other starts, and found 23 paths, repeats included. The choices were of these sorts: with the molecule's H brought to an N atom bonded to five Ti, and its N to a Ti atom bonded to five N; over one Ti atom; with the molecule's H brought to a Ti atom bonded to five N, and its N to a Ti atom bonded to five N. A second learned potential made 142 further searches for saddles and relaxed 200 poses of the adsorbed gas. 3 of the lowest paths were then tried in DFT. The record gives one that runs downhill from the gas if there is one, and otherwise the lowest, preferring those without side reactions. Each saddle has a negative curvature in DFT, and was followed down on both sides. A lower path, or another reaction altogether, may exist. Any barrier between the gas and the path's start wasn't searched for in DFT.", "zero_point_terms": "They are harmonic, from the vibrations of 16 atoms at and around the reacting bonds, with all the others held. Each is for r²SCAN+rVV10's own states, and needn't suit a method whose value is between others.", "warnings": "The optimiser's points go through the program's interface for dynamics, which can warn of a trajectory's energy whenever the search jumps to an unrelated structure. A real change of electronic state at a given structure shows against its single point, and is then listed as a doubt."}, "known_errors": ["This sort of step missed our check against measurements. Against 10 barriers from the gas to the dissociation of H₂, CH₄ and NH₃ on elemental metals, derived from experiments, r²SCAN+rVV10 was off by 0.34 eV on average (55% of their mean size), and too low in 9. Of 24 differences over 0.3 eV between those cases, r²SCAN+rVV10 had the right sign in 24, and was off by 0.26 eV (35%) on average. Most of the references are for a rigid face, where ours relaxes. That of H₂ on Ru is on the way in from the gas, where ours is a later saddle. No precursor was checked.", "In 97 random steps of this kind, searched with one potential, a second search with twice the tries found a path more than 0.1 eV lower, or one with no barrier, in 16, where barriers averaged 0.9 eV. Three slower ones hadn't ended, and neither search can find a mechanism that wasn't among its routes.", "On our structures, mostly of non-metals, VASP's single points repeated 133 of r²SCAN+rVV10's barriers to 0.008 eV on average (1% of their mean size), and 159 reaction energies to 0.012 eV (1%). A finer k-mesh moved such values by under 0.01 eV on average (under 1%), and by 0.17 eV at most.", "Reactions weren't tested so.", "Energies are electronic ones, extrapolated to no smearing, with no zero-point, thermal or entropy terms and no spin–orbit coupling. They hold for this slab and coverage, and the slab's size wasn't varied for this case."], "doubts": ["Some of these results are doubtful; see the notes after them."], "reacting_bonds": {"site_and_mechanism": "with the molecule's H brought to an N atom bonded to five Ti, and its N to a Ti atom bonded to five N", "bonds_to_break": ["H107–N105"], "pairs_that_the_search_drew_together": ["H107–N100", "N105–Ti90"]}, "outcome": "One saddle was found on the path.", "values": [{"quantity": "barrier", "definition": "The energy of the saddle less that of the path's start.", "eV": {"r²SCAN+rVV10": 0.7, "rev-vdW-DF2": 0.73, "RPBE": 0.77, "r²SCAN+rVV10 on a finer k-mesh": 0.69, "r²SCAN+rVV10 in VASP": 0.69}, "agreement": "The slab's 2 methods with dispersion span 0.03 eV, or 4% of r²SCAN+rVV10's value.", "zero_point_term_to_add_eV": {"r²SCAN+rVV10": -0.16}}, {"quantity": "saddle's energy from the gas", "definition": "The energy of the saddle less that of the reactants apart. It's negative where the saddle lies below the gas's level.", "eV": {"r²SCAN+rVV10": -0.5, "rev-vdW-DF2": -0.37, "RPBE": 0.5, "r²SCAN+rVV10 on a finer k-mesh": -0.51, "r²SCAN+rVV10 in VASP": -0.52}, "agreement": "The slab's 2 methods with dispersion agree on the sign, and span 0.13 eV, or 26% of r²SCAN+rVV10's value. RPBE, without dispersion, has the opposite sign to r²SCAN+rVV10.", "zero_point_term_to_add_eV": {"r²SCAN+rVV10": -0.07}}, {"quantity": "reverse barrier", "definition": "The energy of the saddle less that of the path's end.", "eV": {"r²SCAN+rVV10": 0.04, "rev-vdW-DF2": 0.02, "RPBE": 0.02, "r²SCAN+rVV10 on a finer k-mesh": 0.04, "r²SCAN+rVV10 in VASP": 0.04}, "agreement": "The slab's 2 methods with dispersion span 0.02 eV.", "zero_point_term_to_add_eV": {"r²SCAN+rVV10": -0.07}}, {"quantity": "adsorption energy", "definition": "The energy of the path's start less that of the reactants apart. It's negative where the gas binds, before it reacts. Only places near the reacting sites were searched.", "eV": {"r²SCAN+rVV10": -1.2, "rev-vdW-DF2": -1.09, "RPBE": -0.27, "r²SCAN+rVV10 on a finer k-mesh": -1.2, "r²SCAN+rVV10 in VASP": -1.21}, "agreement": "The slab's 2 methods with dispersion agree on the sign, and span 0.11 eV, or 9% of r²SCAN+rVV10's value. RPBE, without dispersion, has the same sign as r²SCAN+rVV10.", "zero_point_term_to_add_eV": {"r²SCAN+rVV10": 0.09}}, {"quantity": "reaction energy", "definition": "The energy of the path's end less that of the reactants apart. It's negative where the step releases energy. The product is the minimum in which this path ends, and may not be the lowest.", "eV": {"rev-vdW-DF2": -0.38, "RPBE": 0.49, "r²SCAN+rVV10 on a finer k-mesh": -0.55, "r²SCAN+rVV10 in VASP": -0.55}, "zero_point_term_to_add_eV": {"r²SCAN+rVV10": 0.0}}, {"quantity": "reaction energy to the lowest product found", "definition": "The same equation's energy, to the lowest product of a separate search over sites and conformers, which a learned potential proposed and DFT relaxed. No path to that product was calculated. This case's series take this value. Its route or site, before it relaxed: over one Ti atom. In it Ti82 is bonded to H107, N94, N104, N103, N95 and N69; N105 is bonded to H108, N106 and Ti86; H107 is bonded to Ti82.", "eV": {"r²SCAN+rVV10": -1.13, "rev-vdW-DF2": -0.8, "RPBE": -0.01, "r²SCAN+rVV10 on a finer k-mesh": -1.11, "r²SCAN+rVV10 in VASP": -1.15}, "agreement": "The slab's 2 methods with dispersion agree on the sign, and span 0.33 eV, or 29% of r²SCAN+rVV10's value."}], "rate_constants": {"about": "log₁₀ of rates in s⁻¹ over one saddle at one site, by harmonic transition-state theory. Each takes its method's energies, and r²SCAN+rVV10's quantum vibrations of the atoms that the zero-point terms cover, with those under 50 cm⁻¹ raised to that. The spread is that of the methods with dispersion. It isn't the whole error, since tunnelling, other paths, anharmonic motion and the other atoms' entropy are left out. None is given where a barrier is too low for the theory, or from a molecule that the method binds by under 3kT. They haven't been checked against measurements, and aren't rates of growth or etching.", "tables": [{"of": "From the gas over the saddle. It's for a free site and an ideal gas at 1 Torr, and holds while adsorbed molecules mostly desorb again. None is given where they would mostly fill the site.", "rates": [{"celsius": 300, "log10_per_second": {"r²SCAN+rVV10": null, "rev-vdW-DF2": 4.6, "RPBE": -3.1}}, {"celsius": 400, "log10_per_second": {"r²SCAN+rVV10": null, "rev-vdW-DF2": 4.1, "RPBE": -2.4}}]}, {"of": "From the path's start over the saddle. The molecule can desorb instead, so this doesn't rank gases by how readily they react.", "rates": [{"celsius": 100, "log10_per_second": {"r²SCAN+rVV10": 5.1, "rev-vdW-DF2": 4.7, "RPBE": 4.1}, "spread_in_decades": 0.4}, {"celsius": 200, "log10_per_second": {"r²SCAN+rVV10": 6.7, "rev-vdW-DF2": 6.4, "RPBE": 5.9}, "spread_in_decades": 0.3}, {"celsius": 300, "log10_per_second": {"r²SCAN+rVV10": 7.7, "rev-vdW-DF2": 7.4, "RPBE": 7.0}, "spread_in_decades": 0.3}, {"celsius": 400, "log10_per_second": {"r²SCAN+rVV10": 8.4, "rev-vdW-DF2": 8.2, "RPBE": 7.8}, "spread_in_decades": 0.2}]}]}, "notes": ["rev-vdW-DF2's values are less sure, since the program warned of the path's start, the saddle and the path's end (density in vacuum).", "RPBE's values are less sure, since the program warned of the path's start, the saddle and the path's end (density in vacuum).", "r²SCAN+rVV10 on a finer k-mesh's values are less sure, since the program warned of the path's start, the saddle and the path's end (density in vacuum)."], "states": {"about": "All of these are r²SCAN+rVV10's, unless a key names another method. An atom's number is its place in the cell, and a bonded neighbour is any atom within about 1.3 times the sum of the covalent radii, which at a saddle can be a mere contact. Energies count from the surface before the step, with any arriving gas far away. An imaginary wavenumber is from DFT's curvature along a direction that the optimiser's model gave, so its size is a lower limit. Stiff vibrations are the harmonic ones above 1300 cm⁻¹, of the atoms around the reacting bonds alone. Where a molecule has no bound empty level, its LUMO is a state of its box. A d band's centre is taken from 10 eV below the Fermi level to 5 eV above. The dipole is the whole cell's, and is positive where its positive end is on top.", "in_order": [{"state": "the surface before the step", "is": "a minimum", "bonded_neighbours_Å": {"Ti90": "N77 2.00, N99 2.12, N100 2.12, N98 2.12, N103 2.12", "N100": "Ti87 2.12, Ti88 2.12, Ti91 2.12, Ti90 2.12, Ti65 2.16"}, "bader_charges_e": {"Ti90": 1.84, "N100": -1.78}, "work_function_eV": 2.79, "d_band_centres_from_the_fermi_level_eV": {"Ti90": 0.6}, "dipole_e_Å": -0.14}, {"state": "the arriving gas", "is": "a molecule of N₂H₄", "lengths_Å": {"H107–N105": 1.02}, "stiff_vibrations_per_cm": [1305, 1338, 1673, 1686, 3441, 3453, 3547, 3556], "bonded_neighbours_Å": {"N105": "H108 1.01, H107 1.02, N106 1.43", "H107": "N105 1.02"}, "bader_charges_e": {"N105": -0.69, "H107": 0.33}, "homo_lumo_gap_eV": {"r²SCAN+rVV10": 5.77}}, {"state": "the path's start", "is": "a minimum", "energy_eV": -1.2, "lengths_Å": {"H107–N105": 1.02, "H107–N100": 2.34, "N105–Ti90": 2.42}, "stiff_vibrations_per_cm": [1390, 1605, 1612, 3405, 3408, 3498, 3504], "bonded_neighbours_Å": {"Ti90": "N77 2.06, N98 2.12, N99 2.12, N103 2.13, N100 2.14, N105 2.42", "N100": "Ti65 2.11, Ti88 2.11, Ti91 2.11, Ti87 2.12, Ti90 2.14", "N105": "H107 1.02, H108 1.02, N106 1.45, Ti90 2.42", "H107": "N105 1.02"}, "bader_charges_e": {"Ti90": 1.87, "N100": -1.76, "N105": -0.74, "H107": 0.39, "sum over the atoms from the gas": 0.01}, "work_function_eV": 1.95, "dipole_e_Å": 0.41, "other_bonds_since_the_reactants": "Ti87–N106 formed"}, {"state": "the saddle", "is": "a saddle", "energy_eV": -0.5, "lengths_Å": {"H107–N105": 1.41, "H107–N100": 1.17, "N105–Ti90": 2.24}, "imaginary_wavenumber_per_cm": 633, "stiff_vibrations_per_cm": [1333, 1369, 1434, 1618, 3389, 3457, 3472], "bonded_neighbours_Å": {"Ti90": "N98 2.01, N77 2.09, N99 2.11, N103 2.15, N105 2.24, N100 2.29, H107 2.15", "N100": "H107 1.17, Ti88 2.13, Ti65 2.14, Ti91 2.17, Ti87 2.21, Ti90 2.29", "N105": "H108 1.02, N106 1.45, Ti90 2.24", "H107": "N100 1.17, Ti90 2.15"}, "bader_charges_e": {"Ti90": 1.91, "N100": -1.76, "N105": -0.87, "H107": 0.47, "sum over the atoms from the gas": -0.12}, "work_function_eV": 2.34, "dipole_e_Å": 0.14, "other_bonds_since_the_reactants": "Ti87–N106 formed"}, {"state": "the path's end", "is": "a minimum", "lengths_Å": {"H107–N105": 1.68, "H107–N100": 1.06, "N105–Ti90": 2.16}, "stiff_vibrations_per_cm": [1364, 1611, 2690, 3368, 3453, 3458], "bonded_neighbours_Å": {"Ti90": "N98 2.00, N99 2.12, N77 2.12, N103 2.16, N105 2.16, N100 2.31", "N100": "H107 1.06, Ti88 2.14, Ti65 2.15, Ti91 2.19, Ti87 2.22, Ti90 2.31", "N105": "H108 1.02, N106 1.45, Ti90 2.16", "H107": "N100 1.06"}, "bader_charges_e": {"Ti90": 1.94, "N100": -1.73, "N105": -0.87, "H107": 0.44, "sum over the atoms from the gas": -0.18}, "work_function_eV": 2.43, "dipole_e_Å": 0.08, "other_bonds_since_the_reactants": "Ti87–N106 formed"}]}, "structures": {"about": "Positions in Å of the reacting groups and the atoms that hold them, with the vacuum along +z. The slab is periodic in its plane, so two bonded atoms may be printed a cell apart. The minima and saddles are r²SCAN+rVV10's.", "the path's start": "Ti65 5.38 5.37 10.23; N77 5.80 3.31 10.25; Ti87 3.33 4.98 12.31; Ti88 4.97 7.47 12.23; Ti90 5.79 3.31 12.31; Ti91 7.47 5.81 12.22; N98 6.21 1.24 12.41; N99 3.71 2.87 12.34; N100 5.40 5.41 12.34; N103 7.87 3.74 12.42; N105 5.24 3.92 14.59; N106 3.87 4.37 14.59; H107 5.81 4.76 14.55; H108 5.46 3.41 15.44; H109 3.65 4.89 15.43; H110 3.29 3.53 14.56", "the saddle": "Ti65 5.38 5.38 10.23; N77 5.80 3.31 10.27; Ti87 3.26 4.96 12.32; Ti88 4.97 7.54 12.23; Ti90 5.79 3.20 12.36; Ti91 7.54 5.82 12.22; N98 6.21 1.24 12.41; N99 3.70 2.86 12.31; N100 5.41 5.46 12.37; N103 7.87 3.74 12.40; N105 5.29 4.02 14.38; N106 3.91 4.41 14.51; H107 5.56 5.04 13.45; H108 5.69 3.80 15.29; H109 3.80 5.11 15.25; H110 3.33 3.61 14.75", "the path's end": "Ti65 5.38 5.38 10.22; N77 5.80 3.31 10.29; Ti87 3.24 4.95 12.33; Ti88 4.96 7.56 12.22; Ti90 5.79 3.19 12.41; Ti91 7.56 5.83 12.22; N98 6.21 1.24 12.42; N99 3.70 2.86 12.29; N100 5.40 5.47 12.37; N103 7.87 3.74 12.39; N105 5.28 3.86 14.39; N106 3.92 4.35 14.50; H107 5.56 5.16 13.37; H108 5.56 3.43 15.27; H109 3.84 5.02 15.26; H110 3.28 3.58 14.72"}, "notes_on_the_results": {"doubts": ["The program warned of the electronic state or energy of the lowest product (density in vacuum).", "The program warned of the lowest product in rev-vdW-DF2 (density in vacuum).", "The program warned of the lowest product in RPBE (density in vacuum).", "The program warned of the lowest product in r²SCAN+rVV10 on a finer k-mesh (density in vacuum).", "The program warned of the electronic state or energy of the path's start (density in vacuum).", "The program warned of the electronic state or energy of the saddle (density in vacuum).", "The program warned of the electronic state or energy of the path's end (density in vacuum)."]}, "run_times": ["search for the step's paths with the learned potential PET-MAD and D3(BJ) (110 atoms): 1,794 s on 16 vCPUs (Intel Xeon).", "first guesses at the step's saddles with the learned potential PET-MAD and D3(BJ) (110 atoms): 329 s on 16 vCPUs (AMD EPYC).", "searches for saddles and their ends with a learned potential, and not DFT, 3 runs (110 atoms): 25 to 75 s each on one shared H100.", "relaxations with a learned potential, and not DFT, 2 runs (110 atoms): 28 to 36 s each on one shared H100.", "checks of the proposed structures with the learned potential PET-MAD and D3(BJ), 2 runs (110 atoms): 15 to 114 s each on 8 vCPUs (AMD EPYC).", "r²SCAN+rVV10 relaxation in our DFT code, with the learned potential PET-MAD choosing the steps, 9 runs (104 to 110 atoms): 146 to 469 s each on 16 vCPUs (AMD EPYC, Intel Xeon).", "r²SCAN+rVV10 single point in our DFT code, with a search for lower electronic states, 12 runs (104 to 110 atoms): 517 to 3,064 s each on 16 vCPUs (AMD EPYC, Intel Xeon).", "r²SCAN+rVV10 relaxation of a molecule in our DFT code, with the learned potential PET-MAD choosing the steps (6 atoms): 12 s on 8 vCPUs (AMD EPYC).", "r²SCAN+rVV10 single point of a molecule in our DFT code, with a search for lower electronic states, 2 runs (6 atoms): 12 to 17 s each on 8 vCPUs (AMD EPYC, AMD EPYC 9755).", "r²SCAN+rVV10 search for saddles and their ends in our DFT code, with the learned potential PET-MAD choosing the steps (110 atoms): 1,954 s on 16 vCPUs (Intel Xeon).", "search for the lowest product with the learned potential PET-MAD and D3(BJ) (110 atoms): 633 s on 16 vCPUs (AMD EPYC).", "rev-vdW-DF2 single point in our DFT code, with a search for lower electronic states, 2 runs (104 to 110 atoms): 488 to 680 s each on 16 vCPUs (AMD EPYC, Intel Xeon).", "RPBE single point in our DFT code, with a search for lower electronic states, 2 runs (104 to 110 atoms): 362 to 414 s each on 16 vCPUs (AMD EPYC).", "r²SCAN+rVV10 single point in our DFT code, with a search for lower electronic states, 2 runs (104 to 110 atoms): 571 to 1,031 s each on 32 vCPUs (AMD EPYC, Intel Xeon).", "rev-vdW-DF2 single point of a molecule in our DFT code, with a search for lower electronic states (6 atoms): 9 s on 8 vCPUs (AMD EPYC).", "RPBE single point of a molecule in our DFT code, with a search for lower electronic states (6 atoms): 5 s on 8 vCPUs (AMD EPYC).", "rev-vdW-DF2 single points on 3 structures in our DFT code, with a search for lower electronic states (110 atoms): 1,293 s on 16 vCPUs (AMD EPYC).", "RPBE single points on 3 structures in our DFT code, with a search for lower electronic states (110 atoms): 1,429 s on 16 vCPUs (Intel Xeon 6975P-C).", "r²SCAN+rVV10 single points on 3 structures in our DFT code, with a search for lower electronic states (110 atoms): 2,336 s on 32 vCPUs (AMD EPYC).", "r²SCAN+rVV10 force constants by finite differences in our DFT code, 4 runs (104 to 110 atoms): 1,981 to 5,688 s each on 16 vCPUs (AMD EPYC, Intel Xeon).", "r²SCAN+rVV10 force constants by finite differences in our DFT code (6 atoms): 61 s on 8 vCPUs (AMD EPYC)."]}